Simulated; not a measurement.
{"formula": "Ag2PtF6", "space_group": "R-3", "property": "Seebeck coefficient against doping and temperature", "of": {"carriers": "electrons"}, "method": {"name": "Boltzmann equation at a constant relaxation time, on HSE06's bands with spin–orbit coupling, as our own script fitted them to its levels and r²SCAN's", "program": "The DFT code and BoltzTraP2 26.3.1", "known_error": "In our only tests with gaps over 1 eV in r²SCAN, on three oxides and TiCoSb, whose gaps reach 2.2 eV, it fell short of all 14 measured coefficients, typically by a third."}, "notes": ["BoltzTraP2 interpolated the bands from 117 k-points that symmetry leaves distinct, and misses further points near the edges by about 2 meV.", "Each mass is that of one parabolic band with as many electrons and the same conductivity or Seebeck coefficient.", "The values without an axis are for grains of all orientations side by side.", "While one sign of carrier conducts, the coefficient depends on how the relaxation time changes with energy, and not on its length. The second set of values has scattering in proportion to the density of states, which in doped crystals missed measurements by more, nearly always falling short, and sometimes had the wrong sign.", "Doping only moves the Fermi level in the static crystal's bands, which is crude at 10²¹ per cm³. Phonon drag and polarons are left out, and whether the crystal can be so doped or so heated isn't calculated.", "The remaining notes are on the crystal's structure and ground state.", "r²SCAN+rVV10 puts Cu's and Ag's filled d levels too high, so such a compound's gap is typically 1 to 2 eV too narrow, and can close."], "caution": "Some of these results are doubtful; see the notes after them.", "structure": {"cell": {"a": 6.052, "c": 11.534}, "sites": [["Ag", "6c", 0, 0, 0.2899], ["Pt", "3a", 0, 0, 0], ["F", "18f", 0.0412, 0.2926, 0.0879]], "relaxed_in": "r²SCAN+rVV10", "starting_structure": "a calculated one, made by putting other elements into a structure from the Materials Project or the Crystallography Open Database and relaxing it with the learned potential PET-OMat"}, "values": {"net_doping_per_cm3": [1e+18, 1e+19, 1e+20, 1e+21], "seebeck_coefficient_microvolt_per_K": {"300 K": [-766, -568, -370, -178], "600 K": [-820, -622, -423, -224], "900 K": [-844, -646, -447, -247]}, "seebeck_coefficient_with_scattering_by_density_of_states_microvolt_per_K": {"300 K": [-707, -508, -311, -125], "600 K": [-795, -598, -400, -207], "900 K": [-895, -700, -503, -314]}, "seebeck_coefficient_by_axis_microvolt_per_K": {"a": {"300 K": [-766, -568, -370, -178], "600 K": [-820, -621, -423, -223], "900 K": [-843, -644, -446, -246]}, "c": {"300 K": [-766, -568, -370, -178], "600 K": [-821, -622, -424, -225], "900 K": [-846, -647, -449, -249]}}, "conductivity_over_relaxation_time_1e18_per_ohm_m_s": {"300 K": [0.0061, 0.061, 0.6, 5.5], "600 K": [0.0037, 0.037, 0.37, 3.5], "900 K": [0.0026, 0.026, 0.26, 2.4]}, "conductivity_over_relaxation_time_by_axis_1e18_per_ohm_m_s": {"a": {"300 K": [0.0058, 0.058, 0.58, 5.3], "600 K": [0.0036, 0.036, 0.36, 3.3], "900 K": [0.0025, 0.025, 0.25, 2.3]}, "c": {"300 K": [0.0066, 0.065, 0.65, 6.0], "600 K": [0.0041, 0.041, 0.4, 3.8], "900 K": [0.0028, 0.028, 0.28, 2.7]}}, "fermi_level_above_the_conduction_band_bottom_eV": {"300 K": [-0.17, -0.11, -0.05, 0.02], "600 K": [-0.4, -0.28, -0.17, -0.04], "900 K": [-0.65, -0.47, -0.29, -0.11]}, "conductivity_mass_in_electron_masses": {"300 K": [4.7, 4.7, 4.7, 5.1], "600 K": [7.5, 7.5, 7.6, 8.1], "900 K": [11, 11, 11, 12]}, "seebeck_mass_in_electron_masses": {"300 K": [8.2, 8.2, 8.2, 7.9], "600 K": [6.3, 6.3, 6.2, 5.9], "900 K": [5.0, 5.0, 5.0, 4.8]}, "highest_power_factor_over_relaxation_time_1e10_W_per_m_K2_s": {"300 K": 17, "600 K": 17, "900 K": 15}, "doping_at_that_power_factor_per_cm3": {"300 K": 1e+21, "600 K": 1e+21, "900 K": 1e+21}, "seebeck_coefficient_at_that_power_factor_microvolt_per_K": {"300 K": -178, "600 K": -224, "900 K": -247}, "gap_of_these_bands_eV": 4.19}, "ground_state": {"method": "r²SCAN+rVV10", "program": "dft", "energy_above_hull_meV_per_atom": 0, "magnetic_order": "none"}, "notes_on_the_results": {"notes": ["The bands are r²SCAN's, corrected by a fit to HSE06's own levels at 40 k-points. Near the edges the fit misses a point that is left out of it by about 3 meV, on average.", "The bands have a gap of 4.19 eV, against a gap of 2.58 eV in r²SCAN with spin–orbit coupling.", "Within 0.3 eV of their bottom, the conduction bands have minima at the zone-boundary point k = (0, 0.5, 1) (3 valleys), at Γ (one valley, 0.02 eV higher), at a point near k = (0.66, −0.63, 0.25) (6 valleys, 0.25 eV higher) and at a point near k = (0.06, 0.05, 0.2) (one valley, 0.26 eV higher). Here k is in the reciprocal axes of the conventional cell. Valleys with a barrier of under 15 meV between them count as one.", "The highest power factor is sought among the dopings of 10¹⁷ to 10²¹ per cm³ that give the coefficient the carriers' own sign, and leave the Fermi level within 0.5 eV of the gap. At 300, 600 and 900 K it is still rising at one of those limits.", "The remaining notes are on the crystal's structure and ground state.", "The crystal's relaxation moved far from the starting structure."]}, "run_times": {"this_property": ["r²SCAN single point, 2 runs (9 atoms): 6 s (80 k-points) and 10 s (7×7×7 k-mesh) on 4 vCPUs (AMD EPYC).", "r²SCAN single point with band energies, 2 runs (9 atoms, 80 k-points): 7 s (bands at 22 k-points) and 13 s (bands at 92 k-points) on 4 vCPUs (AMD EPYC).", "r²SCAN+SOC single point with band energies, 4 runs (9 atoms, 80 k-points): from 9 s (bands at 17 k-points) to 20 s (bands at 60 k-points) on 16 vCPUs (Intel Xeon), summing to 51 s.", "r²SCAN+SOC single point with band energies (9 atoms, 80 k-points, bands at 10 k-points): 21 s on 4 vCPUs (Intel Xeon).", "Gaussian-process model of a hybrid's correction to the bands, 3 runs: 1 to 2 s each on 4 vCPUs (AMD EPYC), summing to 4 s.", "HSE06+SOC single point with band energies, 2 runs (9 atoms, 50 k-points, light settings): 73 s (bands at 12 k-points) and 3.0 min (bands at 18 k-points) on 16 vCPUs (Intel Xeon).", "BoltzTraP2, band interpolation and Boltzmann transport (9 atoms, 14 bands, 117 irreducible k-points): 9 s on 4 vCPUs (AMD EPYC).", "BoltzTraP2, band interpolation and search for valleys (9 atoms, 14 bands, 117 irreducible k-points): 5 s on 4 vCPUs (AMD EPYC).", "Together these used 86 vCPU-minutes."]}}